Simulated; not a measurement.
{"formula": "Ag2Cu2O3", "space_group": "I4_1/amd", "property": "orbital make-up of the electronic states", "method": {"name": "r²SCAN, with Löwdin's projections of the states", "program": "our DFT code", "known_error": "In our tests on 61 crystals, our DFT code and VASP agreed within 0.05 eV on a centre and 1 point on a share nine times in ten, but another choice of orbitals often changes a share by 10 to 60% of itself, and typically moves a centre by 0.1 eV, or by 0.3 for an early metal's d and 0.7 for a metal's p."}, "notes": ["Our DFT code projects the states on free atoms' orbitals, made orthogonal by Löwdin's method, and our own script averages over energy, so counts and shares are approximate.", "A shell's centre is the mean energy of the middle 80% of its filled states, over all its element's atoms, and its marks are the means around their 10% and 90% points. Its count includes its share of the bonds, so a formally empty shell has one too.", "What a shell has below the lowest energy that is counted, as in the 2s bands of N, O and F, is left out, so its count can be short.", "Energies are from the valence-band top, and states are counted down to −12 eV. A shell may have gaps between its marks, so its centre is a mean and needn't be a level. Weight in a distant band can pull a mark far out, and the centre too.", "The shares of the highest filled and the lowest empty state are means over any states that are degenerate with them. Those within 0.3 eV can differ, since a flatter band nearby can outweigh that state.", "The rest of the states lies in shells that aren't named, such as most elements' outer s, or in no orbital, as between the atoms. Most metals' empty p shells aren't projected on, so their neighbours' counts and shares take in part of that weight.", "The remaining notes are on the crystal's structure and ground state.", "r²SCAN binds monovalent Cu in oxides too weakly against divalent Cu and the metal, by about 0.1 eV for each Cu atom in our test against measurement. So it makes Cu₂O unstable against CuO and Cu, though the real one is stable.", "r²SCAN can choose the wrong magnetic order, or give one to a crystal that really has none."], "caution": "The crystal's structure or ground state is in some doubt; see the notes after the results.", "structure": {"origin_choice": 2, "cell": {"a": 5.871, "c": 10.719}, "sites": [["Ag", "8c", 0, 0, 0], ["Cu", "8d", 0, 0, 0.5], ["O", "4b", 0, 0.25, 0.375], ["O", "8e", 0, 0.25, 0.1372]], "relaxed_in": "r²SCAN", "starting_structure": "a measured one from the Crystallography Open Database"}, "values": {"filled_shells": {"Ag 4d": {"electrons_per_atom": 9.7, "centre_eV": -3.75, "lower_mark_eV": -5.6, "upper_mark_eV": -2.2}, "Cu 3d": {"electrons_per_atom": 9.2, "centre_eV": -2.84, "lower_mark_eV": -5.3, "upper_mark_eV": -1.4}, "O 2p": {"electrons_per_atom": 5.1, "centre_eV": -4.32, "lower_mark_eV": -6.7, "upper_mark_eV": -1.1}}, "shares_within_0.3_eV_of_the_valence_band_top_percent": {"O 2p": 53, "Cu 3d": 35, "Ag 4d": 6, "the rest": 7}, "shares_within_0.3_eV_of_the_conduction_band_bottom_percent": {"Cu 3d": 55, "O 2p": 30, "Ag 4d": 2, "the rest": 13}, "shares_of_the_highest_filled_state_percent": {"O 2p": 54, "Cu 3d": 32, "Ag 4d": 6, "the rest": 7}, "shares_of_the_lowest_empty_state_percent": {"Cu 3d": 43, "O 2p": 19, "Ag 4d": 9, "the rest": 29}}, "ground_state": {"method": "r²SCAN", "program": "our DFT code", "energy_above_hull_meV_per_atom": 8, "magnetic_order": "antiferromagnetic"}, "notes_on_the_results": {"notes": ["The remaining notes are on the crystal's structure and ground state.", "In its magnetic order, a distortion strains the crystal by up to 0.9% and shifts atoms by up to 0.02 Å, which is averaged out in the structure that is given.", "Without a U, the gap in r²SCAN of a compound with moments on an open d shell can be several times too narrow."]}, "run_times": {"this_property": ["Our DFT code, r²SCAN single point with density of states (28 atoms, 100 k-points, 567-point k-mesh for the density of states, spin-polarised): 1.7 min on 16 vCPUs (AMD EPYC)."]}}